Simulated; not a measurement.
{"formula": "Ba5Ga3Al2Sn", "space_group": "P-6m2", "property": "relaxed structure and formation energy", "method": {"name": "r²SCAN", "program": "dft", "known_error": "On alloys and other crystals with few anions or none in our tests, it missed measured formation enthalpies by 0.05 eV per atom and volumes by 1.5% on average. Its competing phases and elements may have used any of our builds. Put on one zero, their energies agreed within 0.13 meV per atom in nine of ten, but about one magnetic run in fifty ended in another state."}, "notes": ["The values with spin–orbit coupling rest on a further run, with no atom moved. All the others leave it out.", "The hull is built from a list of measured and predicted phases of these elements, in the same method. Most of those were relaxed by a learned potential and then loosely by DFT, which in a few left the potential's cell as it was.", "The states at the Fermi level are averaged over about 0.1 eV.", "A label such as Ba1 counts that element's sites, in the structure's order.", "Our list of phases has no other structure of this formula, so none was compared.", "r²SCAN puts grey tin, the reference for Sn, about 0.1 eV per atom too far below white tin, the metal (against the real difference in Mehl et al., arXiv:2010.07168). So a metal's formation energy can be about 0.1 eV too high for each Sn atom, as our fit to measured intermetallics also finds, with a wide scatter. That changes its energy above the hull only where elemental Sn is a competing phase."], "values": {"formation_energy_eV_per_atom": -0.536, "energy_above_hull_meV_per_atom": 27, "cohesive_energy_eV_per_atom": 3.19, "band_gap_eV": 0.0, "states_at_fermi_level_per_eV_per_atom": 0.41, "unenhanced_sommerfeld_coefficient_mJ_per_K2_per_mol_of_atoms": 0.98, "density_g_per_cm3": 4.94, "volume_Å3_per_atom": 32.65, "magnetic_order": "none", "formation_energy_with_spin_orbit_eV_per_atom": -0.536, "band_gap_with_spin_orbit_eV": 0.0, "states_at_fermi_level_with_spin_orbit_per_eV_per_atom": 0.41, "dimensions_of_bonding": 3, "is_polar": false, "nearest_neighbours_Å": {"Ga–Ga": 2.56, "Ga–Al": 2.62, "Ba–Ga": 3.48, "Ba–Sn": 3.56}, "neighbours": {"Ba1": "3 Sn at 3.60 Å, 2 Al at 3.79 Å and 6 Ba at 4.21 Å", "Ba2": "1 Sn at 3.56 Å, 4 Ba (1 at 3.56 and 3 at 3.85 Å), 6 Ga at 3.60 Å and 3 Al at 3.61 Å", "Ba3": "3 Ga at 3.48 Å, 7 Ba (3 at 3.85, 3 at 4.21 and 1 at 4.37 Å), 3 Al at 3.94 Å and 3 Sn at 4.21 Å", "Ga": "2 Ga at 2.56 Å, 2 Al at 2.62 Å and 6 Ba (2 at 3.48 and 4 at 3.60 Å)", "Al": "3 Ga at 2.62 Å, 1 Al at 3.09 Å and 7 Ba (3 at 3.61, 1 at 3.79 and 3 at 3.94 Å)", "Sn": "11 Ba (2 at 3.56, 3 at 3.60 and 6 at 4.21 Å)"}, "lowest_mixture_of_other_formulas": [{"formula": "Ba5Ga2Al3Sn", "space_group": "P-6m2", "share_of_atoms": 0.667, "formation_energy_eV_per_atom": -0.537, "structure_is_from": "OQMD"}, {"formula": "BaGa2", "space_group": "P6/mmm", "share_of_atoms": 0.159, "formation_energy_eV_per_atom": -0.577, "structure_is_from": "the Materials Project"}, {"formula": "Ba2Sn", "space_group": "Pnma", "share_of_atoms": 0.091, "formation_energy_eV_per_atom": -0.769, "structure_is_from": "the Materials Project"}, {"formula": "Ba5Ga6", "space_group": "P6_3/mcm", "share_of_atoms": 0.083, "formation_energy_eV_per_atom": -0.515, "structure_is_from": "the Materials Project"}], "energy_above_that_mixture_meV_per_atom": 27}, "structure": {"cell": {"a": 6.233, "c": 10.673}, "sites": [["Ba", "1a", 0, 0, 0], ["Ba", "2h", "1/3", "2/3", 0.3333], ["Ba", "2i", "2/3", "1/3", 0.2049], ["Ga", "3k", 0.8035, 0.1965, 0.5], ["Al", "2g", 0, 0, 0.3554], ["Sn", "1c", "1/3", "2/3", 0]], "relaxed_in": "r²SCAN", "before_relaxation": {"source": "a calculated one from the Open Quantum Materials Database", "space_group": "P-6m2", "cell": {"a": 6.149, "c": 10.912}, "sites": [["Ba", "1a", 0, 0, 0], ["Ba", "2h", "1/3", "2/3", 0.3311], ["Ba", "2i", "2/3", "1/3", 0.2026], ["Ga", "3k", 0.8131, 0.1869, 0.5], ["Al", "2g", 0, 0, 0.335], ["Sn", "1c", "1/3", "2/3", 0]]}}, "notes_on_the_results": {"notes": ["DFT reaches this structure both by itself and after a learned potential has taken the relaxation's first steps. No distortion of lower symmetry was looked for, except any that an order of spins or orbitals brings, so the crystal may be unstable against one.", "The formation energy is relative to bcc Ba, α-Ga, fcc Al and grey Sn.", "No lower state came from starting with parallel or opposed spins."]}, "run_times": {"relaxation_and_ground_state": ["The learned potential PET-MAD, first guess at the structure, which DFT may not use (11 atoms): 11 s on 4 vCPUs (AMD EPYC).", "r²SCAN single point, 8 runs (11 atoms): from 11 s (144 k-points, light settings) to 27 s (48 k-points, spin-polarised) on 4 vCPUs (AMD EPYC), summing to 3.0 min.", "r²SCAN single point, 3 runs (22 atoms, 72 k-points, spin-polarised, light settings): 13 to 29 s each on 16 vCPUs (AMD EPYC), summing to 66 s.", "r²SCAN relaxation (11 atoms, 144 k-points, 5 steps): 15 s on 16 vCPUs (AMD EPYC).", "r²SCAN relaxation (11 atoms, 75 k-points, 6 steps): 28 s on 4 vCPUs (AMD EPYC).", "r²SCAN single point with band energies (11 atoms, 196 k-points, bands at 84 k-points): 17 s on 16 vCPUs (AMD EPYC).", "r²SCAN single point with density of states (11 atoms, 75 k-points, 600-point k-mesh for the density of states): 23 s on 4 vCPUs (AMD EPYC).", "r²SCAN+SOC single point with density of states (11 atoms, 75 k-points, 600-point k-mesh for the density of states): 29 s on 16 vCPUs (AMD EPYC).", "Together these used 50 vCPU-minutes."]}}